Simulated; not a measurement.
{"formula": "La2RhSn4", "space_group": "Amm2", "property": "relaxed structure and formation energy", "method": {"name": "r²SCAN", "program": "dft", "known_error": "On alloys and other crystals with few anions or none in our tests, it missed measured formation enthalpies by 0.05 eV per atom and volumes by 1.5% on average. Its competing phases and elements may have used any of our builds. Put on one zero, their energies agreed within 0.13 meV per atom in nine of ten, but about one magnetic run in fifty ended in another state."}, "notes": ["The values with spin–orbit coupling rest on a further run, with no atom moved. All the others leave it out.", "The hull is built from a list of measured and predicted phases of these elements, in the same method. Most of those were relaxed by a learned potential and then loosely by DFT, which in a few left the potential's cell as it was.", "In our tests the cohesive energies of 22 transition metals missed by 0.4 eV per atom on average, and a compound carries its elements' errors in proportion.", "The states at the Fermi level are averaged over about 0.1 eV.", "A label such as La1 counts that element's sites, in the structure's order.", "The formation energy is relative to double hcp La, fcc Rh and grey Sn.", "r²SCAN puts grey tin, the reference for Sn, about 0.1 eV per atom too far below white tin, the metal (against the real difference in Mehl et al., arXiv:2010.07168). So a metal's formation energy can be about 0.1 eV too high for each Sn atom, as our fit to measured intermetallics also finds, with a wide scatter. That changes its energy above the hull only where elemental Sn is a competing phase."], "values": {"formation_energy_eV_per_atom": -0.787, "energy_above_hull_meV_per_atom": 29, "cohesive_energy_eV_per_atom": 4.55, "band_gap_eV": 0.0, "states_at_fermi_level_per_eV_per_atom": 0.53, "unenhanced_sommerfeld_coefficient_mJ_per_K2_per_mol_of_atoms": 1.24, "density_g_per_cm3": 7.49, "volume_Å3_per_atom": 27.09, "magnetic_order": "none", "formation_energy_with_spin_orbit_eV_per_atom": -0.788, "band_gap_with_spin_orbit_eV": 0.0, "states_at_fermi_level_with_spin_orbit_per_eV_per_atom": 0.52, "dimensions_of_bonding": 3, "is_polar": true, "nearest_neighbours_Å": {"Rh–Sn": 2.58, "Sn–Sn": 2.95, "La–Sn": 3.32}, "neighbours": {"La1": "10 Sn at 3.32 to 3.56 Å", "La2": "10 Sn at 3.44 to 3.76 Å and 4 Rh at 3.57 Å", "Rh": "5 Sn (1 at 2.58, 2 at 2.61 and 2 at 2.64 Å) and 5 La (4 at 3.57 and 1 at 3.67 Å)", "Sn1 and Sn4": "2 Rh at 2.61 to 2.64 Å (122° apart), 4 Sn at 3.25 Å and 4 La at 3.32 to 3.58 Å", "Sn2": "1 Rh at 2.58 Å, 2 Sn at 2.95 Å and 6 La (4 at 3.44 and 2 at 3.56 Å)", "Sn3": "2 Sn at 2.95 Å (102° apart) and 6 La (4 at 3.36 and 2 at 3.76 Å)"}, "lowest_mixture_of_other_formulas": [{"formula": "La3Rh2Sn7", "space_group": "Cmmm", "share_of_atoms": 0.571, "formation_energy_eV_per_atom": -0.77, "structure_is_by_analogy": true}, {"formula": "La2Sn3", "space_group": "P-1", "share_of_atoms": 0.238, "formation_energy_eV_per_atom": -0.837, "structure_is_from": "the Materials Project"}, {"formula": "LaRhSn2", "space_group": "Cmcm", "share_of_atoms": 0.191, "formation_energy_eV_per_atom": -0.844, "structure_is_from": "the Materials Project"}], "energy_above_that_mixture_meV_per_atom": 13}, "structure": {"cell": {"a": 4.579, "b": 4.625, "c": 17.911}, "sites": [["La", "2a", 0, 0, 0], ["La", "2b", 0.5, 0, 0.2133], ["Rh", "2a", 0, 0, 0.7951], ["Sn", "2a", 0, 0, 0.366], ["Sn", "2a", 0, 0, 0.6513], ["Sn", "2b", 0.5, 0, 0.5475], ["Sn", "2b", 0.5, 0, 0.8655]], "relaxed_in": "r²SCAN", "before_relaxation": {"source": "a calculated one, made by putting other elements into a structure from the Materials Project or the Crystallography Open Database and relaxing it with the learned potential PET-OMat", "space_group": "Amm2", "cell": {"a": 4.589, "b": 4.681, "c": 17.689}, "sites": [["La", "2a", 0, 0, 0], ["La", "2b", 0.5, 0, 0.2084], ["Rh", "2a", 0, 0, 0.7933], ["Sn", "2a", 0, 0, 0.3654], ["Sn", "2a", 0, 0, 0.6465], ["Sn", "2b", 0.5, 0, 0.5366], ["Sn", "2b", 0.5, 0, 0.8661]]}}, "notes_on_the_results": {"notes": ["DFT reaches this structure both by itself and after a learned potential has taken the relaxation's first steps. No distortion of lower symmetry was looked for, except any that an order of spins or orbitals brings, so the crystal may be unstable against one.", "The crystal lies 29 meV per atom above another structure of this formula, one built by analogy in space group Pnma. That structure has a formation energy of −0.816 eV per atom and 26.7 Å³ per atom, and is listed with 28 atoms in its primitive cell. On its own mesh of k-points, that structure's gap is zero in r²SCAN.", "No lower state came from starting with parallel or opposed spins."]}, "run_times": {"relaxation_and_ground_state": ["The learned potential PET-MAD, first guess at the structure, which DFT may not use (7 atoms): 11 s on 4 vCPUs (AMD EPYC).", "r²SCAN single point, 11 runs: from 11 s (7 atoms, 160 k-points, light settings) to 43 s (14 atoms, 80 k-points, spin-polarised, light settings) on 4 vCPUs (AMD EPYC), summing to 4.2 min.", "r²SCAN single point, 2 runs (14 atoms, spin-polarised, light settings): 13 s (98 k-points) and 15 s (80 k-points) on 16 vCPUs (AMD EPYC).", "r²SCAN relaxation (7 atoms, 196 k-points, 6 steps): 10 s on 16 vCPUs (AMD EPYC).", "r²SCAN relaxation (7 atoms, 72 k-points, 5 steps): 18 s on 4 vCPUs (AMD EPYC).", "r²SCAN single point with band energies (7 atoms, 280 k-points, bands at 214 k-points): 8 s on 16 vCPUs (AMD EPYC).", "r²SCAN single point with density of states (7 atoms, 100 k-points, 800-point k-mesh for the density of states): 34 s on 4 vCPUs (AMD EPYC).", "r²SCAN+SOC single point with density of states (7 atoms, 100 k-points, 800-point k-mesh for the density of states): 33 s on 16 vCPUs (AMD EPYC).", "Together these used 42 vCPU-minutes."]}}